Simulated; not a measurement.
{"property": "hyperfine couplings of a paramagnetic defect, as ESR and ENDOR would see them", "host": "4H-SiC", "formula": "SiC", "defect": "Si on a site of C next to an interstitial C", "symbol": "Si_C–C_i", "charge": 1, "spin_S": "1/2", "lies_on": "the quasi-cubic site of C", "method": "Every coupling is calculated by DFT, and not measured, in the plane-wave PAW program VASP 6.6.1 (a patched build), with the tensors as in Szász, Hornos, Marsman and Gali (Phys. Rev. B 88, 075202). Each is under its method's name: the screened hybrid HSE06; DD-PBE0, an unscreened hybrid with a share of 1/ε∞ = 0.151 of exact exchange (with ε∞ from r²SCAN in our DFT code); the meta-GGA r²SCAN; or the GGA PBEsol. With less exact exchange a trapped carrier tends to spread further. The cell has 160 sites, on r²SCAN's lattice from our DFT code, with the Γ point alone, a cutoff of 400 eV and the PAW files C and Si_GW. The starting structure and the spin came from an earlier search over sites, shapes and spins, in r²SCAN and HSE06 in our DFT code. HSE06 relaxed it at that spin, aiming at forces under 0.05 eV/Å. Each method was then made self-consistent at that one structure and spin, from HSE06's orbitals. To show the one k-point's error, which is probably smaller in the hybrids, PBEsol was also run on a 2×2×2 Monkhorst–Pack mesh. The contact term includes VASP's perturbative term for the core's polarisation at C, which VASP finds with a GGA's potential in every method. It leaves out the frozen core's polarisation at Si. The calculation is scalar-relativistic, with no spin–orbit coupling, and so has no g shift and no orbital term. It has no vibrations either. Nuclear spins, moments and abundances are from EasySpin's table, after Stone (IAEA INDC(NDS)-0658 and 0650).", "lab_check": "For nuclei other than transition-metal guests' own, the method passed its check against 73 measured couplings of 45 centres: HSE06's median error in a coupling's size was 7%, with 65 within 30%. DD-PBE0's was 7%, r²SCAN's 10% and PBEsol's 19%. HSE06's median error in 16 measured quadrupole couplings' sizes was 8%, and 58 of 71 centres had the point group of their source's model. Signs weren't checked, and many of the measured values were read from abstracts or from others' tables. Another 8 measured centres have no finished calculation.", "known_error": "In tests in HSE06 on a few centres, the largest coupling of the atom with the most spin changed by up to 7% in a cell twice as large (5 centres, in SiC, AlN, Si₃N₄ and HfO₂), by up to 3% with a higher cutoff and finer grids (9 centres), and by under 1% when relaxed further (10). In the first two of those tests, weaker couplings changed by up to 11% and 6%. All of those were at the Γ point. For five more centres in smaller cells of InGaZnO₄, In₂O₃ and ZnO, three of them at a mean-value point, the higher cutoff and finer grids changed none by over 4%. In narrower gaps the spin reaches further, and the errors are larger: for Se⁺ in Si, in PBEsol, 512 sites on a mesh changed the nearest Si's coupling by about 20%, and a weaker one by over a factor of two. Each PAW file was tested on a few small radicals or free ions, against all-electron X2C in PySCF in the same functional, with the coupling's operator by our own code. Each isotope below has VASP's error in a for the worst test with s-like spin, and for the worst with pure p or d spin, whose a comes from polarisation alone, where there was such a test. Those errors are percentages of the all-electron HSE06 value, and a positive one lies on the side away from zero. With p or d spin, much of r²SCAN's and PBEsol's difference from HSE06 in a is this error in the core's treatment, so b and the atoms' spins compare the functionals more fairly. The field gradients weren't tested in that way. Quadrupole couplings of B, Zn, Ga, Ge and In may be somewhat off. Searching 61 defects again, with three times the random moves, found a lower state at 7 of their 183 stable charges (4%).", "definitions": "Couplings are for H = S·A·I, with the state's whole spin S, and include the sign of the isotope's magnetic moment. The isotropic part a is the contact term. The axial part b is half of the dipolar principal value of largest size, so an axial tensor has a + 2b along its axis and a − b across it. At g = 2, 28.0 MHz splits a line by 1 mT. Vzz is the electric field gradient's principal value of largest size, and η is |Vxx − Vyy|/|Vzz|. In the methods other than HSE06, b and Vzz are from the principal values whose axes lie nearest to HSE06's. An atom's spin is the net spin, in electrons, of all the space that is nearer to it than to any other atom, so a vacancy's is shared among its neighbours. The parts by angular momentum are those within its PAW sphere, which misses much of a diffuse orbital and can take in some of a neighbour's. Places are in Å from the defect's middle. They and the axes are in the Cartesian frame of the primitive cell below. A small v is a vacancy.", "structure_in_HSE06": {"in_words": "One Si lies on a 4-fold site of C, with 1 C at 1.90 Å and 4 Si at 2.18 to 2.33 Å. One C lies between the sites, with 1 C at 1.43 Å and 3 Si at 1.80 to 1.91 Å. Those two atoms are 1.90 Å apart. Of the host's other atoms, these have drawn apart: Si–C from 1.88 to 2.74 Å.", "atoms_as_element_x_y_z_spin": ["Si 0.39 0.22 -0.84 0.03", "C -0.39 -0.22 0.84 0.56", "C -1.54 -0.89 1.36 0.06", "Si 0.75 0.44 2.07 0.00", "Si -1.61 -0.93 -0.45 0.00", "Si 0.48 2.33 -0.31 0.04", "Si 2.26 -0.75 -0.31 0.04", "Si 0.37 0.22 -3.11 0.00"]}, "spin_on_all_atoms_by_element": {"HSE06": {"C": 0.76, "Si": 0.24}, "DD-PBE0": {"C": 0.74, "Si": 0.26}, "r²SCAN": {"C": 0.76, "Si": 0.24}, "PBEsol": {"C": 0.7, "Si": 0.3}, "PBEsol on the mesh": {"C": 0.7, "Si": 0.3}}, "isotopes": {"¹³C": {"I": "1/2", "γ/2π_MHz/T": 10.708, "natural_abundance_percent": 1.07, "tests_on_radicals": {"with s-like spin": {"all_electron_a_in_HSE06_MHz": 288, "VASP's_error_percent": {"HSE06": 1, "r²SCAN": 9, "PBEsol": 5}}, "with pure p spin": {"all_electron_a_in_HSE06_MHz": 83.2, "VASP's_error_percent": {"HSE06": 5, "r²SCAN": 40, "PBEsol": 19}}, "VASP's_error_in_b_in_HSE06_percent": 3}}, "²⁹Si": {"I": "1/2", "γ/2π_MHz/T": -8.465, "natural_abundance_percent": 4.6832, "tests_on_radicals": {"with s-like spin": {"all_electron_a_in_HSE06_MHz": -416, "VASP's_error_percent": {"HSE06": 1, "r²SCAN": -5, "PBEsol": 2}}, "with pure p spin": {"all_electron_a_in_HSE06_MHz": -145, "VASP's_error_percent": {"HSE06": 3, "r²SCAN": -15, "PBEsol": 8}}, "VASP's_error_in_b_in_HSE06_percent": -1}}}, "about_the_shells": "No symmetry was imposed on the runs. The approximate point group has those of the crystal's operations that keep the nearby atoms within 0.07 Å (0.2 Å in a flexible network, if its bonds match), and the main spins and their couplings within 15%, in HSE06 or on a mesh if one was run. Spins and tensors are averaged over it, since the supercell and its k-point often have less symmetry than the defect. Where they split like nuclei by more than that, the group found is too low. A shell is the nuclei of one element that lie about as far from the defect's middle and whose principal values match within about 5% of the largest, by symmetry or by chance. Its values are their mean, and its place, neighbours and axis are those of one of them. Only the defect's own atoms, those with the most spin and the most strongly coupled are given, and none that lies nearly as close to the defect's image in the next cell. The values are for one frozen structure, whose spin can be gathered on fewer atoms than ESR finds. A real centre that hops or tunnels between like distortions shows their average, and one on another of the host's sites may differ.", "approximate_point_group": "Cs", "shells": [{"nucleus": "¹³C", "count": 1, "role": "the defect's own and the one with the most spin in HSE06", "place_Å": "-0.39 -0.22 0.84", "neighbours": "1 C at 1.43 Å and 3 Si at 1.80 to 1.91 Å", "spin_on_each_atom": {"HSE06": 0.561, "DD-PBE0": 0.533, "r²SCAN": 0.563, "PBEsol": 0.46, "PBEsol on the mesh": 0.47}, "spin_in_its_sphere_in_HSE06": {"s": 0.02, "p": 0.308}, "isotropic_a_MHz": {"HSE06": 68.7, "DD-PBE0": 58.6, "r²SCAN": 114, "PBEsol": 41.2, "PBEsol on the mesh": 42.5}, "core's_part_of_a_in_HSE06_MHz": -66.4, "axial_b_MHz": {"HSE06": 55.7, "DD-PBE0": 53.4, "r²SCAN": 58.2, "PBEsol": 45.5, "PBEsol on the mesh": 46.5}, "principal_values_in_HSE06_MHz": [180, 14.3, 11.7], "axis_of_b_in_HSE06": "-0.50 0.87 0.00"}, {"nucleus": "²⁹Si", "count": 1, "role": "the defect's own", "place_Å": "0.39 0.22 -0.84", "from_the_nearest_atom_with_the_most_spin_Å": 1.9, "neighbours": "1 C at 1.90 Å and 4 Si at 2.18 to 2.33 Å", "spin_on_each_atom": {"HSE06": 0.028, "DD-PBE0": 0.033, "r²SCAN": 0.024, "PBEsol": 0.046, "PBEsol on the mesh": 0.043}, "spin_in_its_sphere_in_HSE06": {"s": -0.003, "p": -0.003, "d": 0.014}, "isotropic_a_MHz": {"HSE06": 24.5, "DD-PBE0": 21.6, "r²SCAN": 23.9, "PBEsol": 13.1, "PBEsol on the mesh": 13.0}, "axial_b_MHz": {"HSE06": -2.6, "DD-PBE0": -3.07, "r²SCAN": -2.56, "PBEsol": -4.48, "PBEsol on the mesh": -3.78}, "principal_values_in_HSE06_MHz": [28.1, 26.1, 19.3], "axis_of_b_in_HSE06": "-0.50 0.87 0.00"}, {"nucleus": "²⁹Si", "count": 2, "place_Å": "-1.17 -2.54 2.13", "from_the_nearest_atom_with_the_most_spin_Å": 2.76, "neighbours": "4 C at 1.85 to 1.88 Å", "spin_on_each_atom": {"HSE06": 0.04, "DD-PBE0": 0.04, "r²SCAN": 0.04, "PBEsol": 0.039, "PBEsol on the mesh": 0.039}, "spin_in_its_sphere_in_HSE06": {"s": 0.01, "p": 0.024, "d": 0.003}, "isotropic_a_MHz": {"HSE06": -89.7, "DD-PBE0": -88.5, "r²SCAN": -95.1, "PBEsol": -85.6, "PBEsol on the mesh": -88.0}, "axial_b_MHz": {"HSE06": -8.57, "DD-PBE0": -8.46, "r²SCAN": -8.32, "PBEsol": -7.93, "PBEsol on the mesh": -8.05}, "principal_values_in_HSE06_MHz": [-107, -81.4, -80.9], "axis_of_b_in_HSE06": "-0.01 0.89 -0.46"}, {"nucleus": "²⁹Si", "count": 2, "place_Å": "0.48 2.33 -0.31", "from_the_nearest_atom_with_the_most_spin_Å": 2.93, "neighbours": "3 C at 1.85 to 1.87 Å and 1 Si at 2.18 Å", "spin_on_each_atom": {"HSE06": 0.04, "DD-PBE0": 0.042, "r²SCAN": 0.041, "PBEsol": 0.046, "PBEsol on the mesh": 0.044}, "spin_in_its_sphere_in_HSE06": {"s": 0.006, "p": 0.017, "d": 0.002}, "isotropic_a_MHz": {"HSE06": -56.3, "DD-PBE0": -56.1, "r²SCAN": -59.5, "PBEsol": -57.0, "PBEsol on the mesh": -55.3}, "axial_b_MHz": {"HSE06": -6.1, "DD-PBE0": -6.31, "r²SCAN": -6.2, "PBEsol": -6.77, "PBEsol on the mesh": -6.28}, "principal_values_in_HSE06_MHz": [-68.5, -50.6, -49.7], "axis_of_b_in_HSE06": "-0.06 0.97 0.23"}, {"nucleus": "²⁹Si", "count": 1, "place_Å": "0.75 0.44 2.07", "from_the_nearest_atom_with_the_most_spin_Å": 1.8, "neighbours": "4 C at 1.80 to 1.89 Å", "spin_on_each_atom": {"HSE06": 0.001, "DD-PBE0": 0.002, "r²SCAN": -0.001, "PBEsol": 0.005, "PBEsol on the mesh": 0.005}, "spin_in_its_sphere_in_HSE06": {"s": -0.003, "p": -0.008, "d": 0.006}, "isotropic_a_MHz": {"HSE06": 24.4, "DD-PBE0": 21.6, "r²SCAN": 25.6, "PBEsol": 16.1, "PBEsol on the mesh": 16.3}, "axial_b_MHz": {"HSE06": 0.8, "DD-PBE0": 0.67, "r²SCAN": 1.0, "PBEsol": 0.41, "PBEsol on the mesh": 0.45}, "principal_values_in_HSE06_MHz": [26.0, 23.8, 23.4], "axis_of_b_in_HSE06": "0.74 0.43 0.51"}, {"nucleus": "¹³C", "count": 1, "place_Å": "-1.54 -0.89 1.36", "from_the_nearest_atom_with_the_most_spin_Å": 1.43, "neighbours": "1 C at 1.43 Å and 3 Si at 1.81 to 1.85 Å", "spin_on_each_atom": {"HSE06": 0.061, "DD-PBE0": 0.063, "r²SCAN": 0.057, "PBEsol": 0.068, "PBEsol on the mesh": 0.069}, "spin_in_its_sphere_in_HSE06": {"s": -0.001, "p": 0.025}, "isotropic_a_MHz": {"HSE06": -14.3, "DD-PBE0": -12.9, "r²SCAN": -7.14, "PBEsol": -9.03, "PBEsol on the mesh": -9.03}, "core's_part_of_a_in_HSE06_MHz": -6.03, "axial_b_MHz": {"HSE06": 7.08, "DD-PBE0": 7.12, "r²SCAN": 6.54, "PBEsol": 7.06, "PBEsol on the mesh": 7.15}, "principal_values_in_HSE06_MHz": [-22.9, -19.9, -0.15], "axis_of_b_in_HSE06": "-0.50 0.87 0.00"}, {"nucleus": "¹³C", "count": 2, "place_Å": "0.53 2.22 1.56", "from_the_nearest_atom_with_the_most_spin_Å": 2.7, "neighbours": "4 Si at 1.82 to 1.87 Å", "spin_on_each_atom": {"HSE06": 0.017, "DD-PBE0": 0.017, "r²SCAN": 0.017, "PBEsol": 0.017, "PBEsol on the mesh": 0.017}, "spin_in_its_sphere_in_HSE06": {"s": 0.002, "p": 0.007}, "isotropic_a_MHz": {"HSE06": 13.3, "DD-PBE0": 13.1, "r²SCAN": 14.0, "PBEsol": 13.2, "PBEsol on the mesh": 13.7}, "core's_part_of_a_in_HSE06_MHz": -1.27, "axial_b_MHz": {"HSE06": 1.94, "DD-PBE0": 1.89, "r²SCAN": 2.04, "PBEsol": 1.7, "PBEsol on the mesh": 1.75}, "principal_values_in_HSE06_MHz": [17.2, 11.4, 11.3], "axis_of_b_in_HSE06": "0.47 0.87 0.14"}, {"nucleus": "¹³C", "count": 2, "place_Å": "-2.69 -3.39 1.47", "from_the_nearest_atom_with_the_most_spin_Å": 3.97, "neighbours": "4 Si at 1.85 to 1.89 Å", "spin_on_each_atom": {"HSE06": 0.014, "DD-PBE0": 0.015, "r²SCAN": 0.014, "PBEsol": 0.016, "PBEsol on the mesh": 0.016}, "spin_in_its_sphere_in_HSE06": {"s": 0.002, "p": 0.007}, "isotropic_a_MHz": {"HSE06": 9.54, "DD-PBE0": 9.49, "r²SCAN": 10.4, "PBEsol": 9.57, "PBEsol on the mesh": 10.6}, "core's_part_of_a_in_HSE06_MHz": -1.28, "axial_b_MHz": {"HSE06": 1.54, "DD-PBE0": 1.59, "r²SCAN": 1.58, "PBEsol": 1.7, "PBEsol on the mesh": 1.6}, "principal_values_in_HSE06_MHz": [12.6, 8.05, 7.95], "axis_of_b_in_HSE06": "0.54 0.84 -0.09"}], "agreement_between_methods": {"about": "Each is against HSE06. The overlap is 1 − Σ|s − s′|/Σ(|s| + |s′|) over all atoms, and is 1 where their spins are the same. The counts and the mean are over the shells above that have a principal value of 5 MHz or more in HSE06, and the mean is of the changes' sizes, in the principal value whose axis lies nearest to that of HSE06's largest.", "DD-PBE0": {"overlap_of_the_atoms'_spins": 0.97, "shells_with_the_same_sign_of_a": "8 of 8", "same_strongest_shell": true, "mean_change_in_the_largest_principal_value_percent": 5}, "r²SCAN": {"overlap_of_the_atoms'_spins": 0.98, "shells_with_the_same_sign_of_a": "8 of 8", "same_strongest_shell": true, "mean_change_in_the_largest_principal_value_percent": 12}, "PBEsol": {"overlap_of_the_atoms'_spins": 0.9, "shells_with_the_same_sign_of_a": "8 of 8", "same_strongest_shell": true, "mean_change_in_the_largest_principal_value_percent": 17}}, "host_crystal": {"space_group": "P6_3mc", "primitive_cell_Å": ["3.0779 0.0000 0.0000", "-1.5390 2.6655 0.0000", "0.0000 0.0000 10.0772"], "supercell_matrix": [[0, 4, 0], [2, -1, -1], [-5, -2, 0]], "nearest_image_Å": 12.3}, "run_times": ["a rough start in PBEsol or PBEsol+U, an HSE06 relaxation, and the couplings in HSE06 and then in the three other methods, and in PBEsol on a mesh, in VASP (161 atoms): 3,507 s on 16 vCPUs (AMD EPYC)."]}